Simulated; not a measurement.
{"formula": "Mg2MnSnO6", "space_group": "R3", "property": "phonon spectrum", "method": {"name": "harmonic phonons by finite displacements in r²SCAN+U", "program": "The DFT code for the forces and phonopy 4.13 for the interpolation, with our own scripts for the force constants and sums", "known_error": "In our tests of r²SCAN on magnetic insulators, mostly with a U, the highest optical frequency at Γ, without any longitudinal shift, was typically 1% from the measured one and at worst 35% (17 crystals), and the entropy, which lacks the spins' part, up to 22% too low (4)."}, "notes": ["The force constants are from frozen waves at 4 distinct wavevectors, on a superlattice that is at least 10 Å across.", "The LO–TO splitting is from Born charges and ε∞ found by perturbation theory with PBEsol+U, on the crystal as relaxed in PBEsol+U, with a U of 3.9 eV on Mn, so the longitudinal modes and the highest frequency are less sure than the rest.", "The optical frequencies at Γ are without the shift of the longitudinal modes.", "The sums over the modes are given whether or not the crystal survives to each temperature, and leave out anharmonicity, thermal expansion and the spins' part.", "An instability between the calculated wavevectors could be missed, as could a weak one to a uniform strain.", "The Debye temperature is that of a Debye spectrum with the same mean frequency, and can lie far from the usual one, which rests on the sound waves.", "The dispersion's lines are in the reciprocal axes of the conventional cell, and run from Γ up to the wave that doubles the primitive cell. A point with * is interpolated, which is least sure for the lowest branches, and can make a real mode imaginary. At ζ = 0 the longitudinal modes have their shift for that direction.", "Wavevectors q are in the reciprocal axes of the conventional cell.", "The values leave out spin–orbit coupling.", "The remaining notes are on the crystal's structure and ground state.", "In our tests on oxides, the gap in r²SCAN with a U missed measured ones by 0.5 eV on average, and was about as often too wide as too narrow.", "r²SCAN+U can choose the wrong magnetic order, or give one to a crystal that really has none."], "values": {"has_imaginary_modes": false, "highest_frequency_cm-1": 734, "optical_frequencies_at_gamma_cm-1": [216, 251, 251, 301, 301, 308, 309, 319, 319, 342, 342, 405, 405, 414, 436, 466, 466, 467, 502, 502, 546, 547, 547, 565, 647, 647, 709], "highest_longitudinal_frequency_at_gamma_cm-1": 717, "frequencies_at_zone_boundary_cm-1": {"q = (0, 1/2, 1)": [132, 139, 166, 208, 214, 263, 269, 281, 287, 301, 320, 335, 348, 361, 373, 396, 429, 436, 451, 472, 498, 516, 531, 546, 568, 577, 607, 638, 700, 702], "q = (1/2, 0, 1/2)": [133, 148, 160, 184, 201, 249, 280, 298, 311, 321, 328, 336, 348, 355, 375, 404, 413, 424, 436, 477, 485, 504, 519, 536, 549, 584, 614, 639, 714, 726], "q = (0, 0, 3/2)": [145, 145, 168, 184, 184, 243, 298, 298, 301, 312, 343, 343, 365, 365, 400, 400, 408, 424, 456, 456, 497, 497, 513, 550, 551, 551, 640, 640, 702, 734]}, "dispersion_cm-1": {"(ζ, 0, 0)": {"ζ = 0": [0, 0, 0, 216, 251, 262, 301, 303, 308, 309, 319, 326, 342, 345, 405, 405, 414, 436, 466, 467, 483, 502, 541, 546, 547, 565, 613, 647, 709, 714], "ζ = 3/4*": [123, 132, 164, 206, 220, 232, 281, 294, 301, 319, 326, 338, 347, 375, 385, 396, 411, 430, 453, 479, 488, 506, 524, 538, 549, 575, 616, 644, 703, 723], "ζ = 3/2": [132, 139, 166, 208, 214, 263, 269, 281, 287, 301, 320, 335, 348, 361, 373, 396, 429, 436, 451, 472, 498, 516, 531, 546, 568, 577, 607, 638, 700, 702]}, "(ζ, ζ, 0)": {"ζ = 0": [0, 0, 0, 216, 251, 262, 301, 303, 308, 309, 319, 326, 342, 345, 405, 405, 414, 436, 466, 467, 483, 502, 541, 546, 547, 565, 613, 647, 709, 714], "ζ = 1/3*": [134, 147, 160, 194, 214, 239, 275, 280, 301, 317, 332, 343, 357, 367, 371, 391, 412, 434, 442, 478, 488, 506, 526, 541, 554, 588, 610, 633, 709, 715], "ζ = 1/2": [132, 139, 166, 208, 214, 263, 269, 281, 287, 301, 320, 335, 348, 361, 373, 396, 429, 436, 451, 472, 498, 516, 531, 546, 568, 577, 607, 638, 700, 702]}, "(0, 0, ζ)": {"ζ = 0": [0, 0, 0, 222, 251, 251, 301, 301, 308, 319, 319, 342, 342, 377, 405, 405, 414, 438, 466, 466, 491, 502, 502, 546, 547, 547, 647, 647, 688, 717], "ζ = 3/4*": [87, 89, 134, 217, 224, 225, 294, 298, 298, 335, 337, 340, 358, 366, 397, 402, 409, 438, 456, 468, 496, 499, 502, 540, 548, 560, 633, 652, 695, 726], "ζ = 3/2": [145, 145, 168, 184, 184, 243, 298, 298, 301, 312, 343, 343, 365, 365, 400, 400, 408, 424, 456, 456, 497, 497, 513, 550, 551, 551, 640, 640, 702, 734]}}, "density_of_states": {"bin_width_cm-1": 40, "percent_of_modes": [0, 0, 2, 6, 4, 6, 5, 11, 11, 8, 8, 6, 8, 9, 4, 6, 1, 5, 1]}, "mean_frequency_cm-1": 402, "mean_frequency_by_element_cm-1": {"Mg": 340, "Mn": 337, "Sn": 211, "O": 465}, "debye_temperature_of_the_mean_frequency_K": 771, "widest_gap_cm-1": 36, "branch_groups": [{"branches": 3, "range_cm-1": [0, 168], "kinetic_energy_percent": {"Sn": 62, "O": 18, "Mg": 12}}, {"branches": 3, "range_cm-1": [184, 263], "kinetic_energy_percent": {"Mn": 33, "O": 28, "Mg": 25, "Sn": 14}}, {"branches": 20, "range_cm-1": [269, 592], "kinetic_energy_percent": {"O": 65, "Mg": 24}}, {"branches": 2, "range_cm-1": [605, 652], "kinetic_energy_percent": {"O": 91}}, {"branches": 2, "range_cm-1": [688, 734], "kinetic_energy_percent": {"O": 92}}], "zero_point_energy_meV_per_atom": 74.7, "vibrational_free_energy_meV_per_atom": {"50 K": 75, "100 K": 74, "200 K": 69, "298 K": 57, "600 K": -14, "1000 K": -163}, "vibrational_entropy_J_per_K_mol_atoms": {"50 K": 0.4, "100 K": 2.2, "200 K": 8.5, "298 K": 14.8, "600 K": 29.4, "1000 K": 41.5}, "isochoric_heat_capacity_J_per_K_mol_atoms": {"50 K": 1.1, "100 K": 5.0, "200 K": 13.4, "298 K": 18.1, "600 K": 22.9, "1000 K": 24.2}, "isochoric_specific_heat_at_298_K_J_per_g_K": 0.57, "mean_on_site_force_constant_N_per_m": {"Mg": 182, "Mn": 429, "Sn": 417, "O": 225}, "rms_displacement_along_one_axis_at_298_K_Å": {"Mg": 0.068, "Mn": 0.051, "Sn": 0.053, "O": 0.067}, "rms_displacement_along_one_axis_at_0_K_Å": {"Mg": 0.048, "Mn": 0.033, "Sn": 0.029, "O": 0.051}, "rms_displacement_by_axis_at_298_K_Å": {"Mg": {"c": 0.072, "perpendicular to c": 0.066}, "Mn": {"c": 0.052, "perpendicular to c": 0.05}, "Sn": {"c": 0.054, "perpendicular to c": 0.052}, "O": {"c": 0.07, "perpendicular to c": 0.066}}}, "structure": {"cell": {"a": 5.111, "c": 13.644}, "sites": [["Mg", "3a", 0, 0, 0], ["Mg", "3a", 0, 0, 0.4959], ["Mn", "3a", 0, 0, 0.7028], ["Sn", "3a", 0, 0, 0.2087], ["O", "9b", 0.0383, 0.3402, 0.7721], ["O", "9b", 0.0465, 0.6753, 0.2769]], "relaxed_in": "r²SCAN+U (U = 1.7 eV on Mn)", "starting_structure": "a calculated one from the Alexandria database"}, "ground_state": {"method": "r²SCAN+U", "program": "dft", "energy_above_hull_meV_per_atom": 63, "magnetic_order": "ferromagnetic"}, "notes_on_the_results": {"notes": ["The zone's boundary is listed only where a wave doubles the cell. The softest mode there has 66% of its kinetic energy on Sn and 16% on O. Sn moves furthest.", "The forces are those of its calculated ferromagnetic order at 0 K."]}, "run_times": {"this_property": ["r²SCAN+U single point (10 atoms, 6×6×6 k-mesh, spin-polarised): 35 s on 4 vCPUs (Intel Xeon).", "r²SCAN+U single point, 92 runs (spin-polarised): from 7 s (10 atoms, 6×6×6 k-mesh) to 63 s (20 atoms, 108 k-points) on 16 vCPUs, summing to 38 min.", "PBEsol+U single point, 2 runs (10 atoms, spin-polarised): 11 s (98 k-points) and 33 s (432 k-points) on 4 vCPUs (Intel Xeon).", "PBEsol+U relaxation (10 atoms, 98 k-points, spin-polarised, 6 steps): 20 s on 4 vCPUs (Intel Xeon).", "PBEsol+U single point with band energies (10 atoms, 432 k-points, bands at 93 k-points, spin-polarised): 12 s on 16 vCPUs (AMD EPYC).", "PBEsol+U single point with band energies, 3 runs (10 atoms, 432 k-points, spin-polarised): from 37 s (bands at 55 k-points) to 38 s (bands at 15 k-points) on 4 vCPUs (Intel Xeon), summing to 1.9 min.", "PBEsol+U DFPT permittivity and Born charges with their ground state (10 atoms, 162 k-points, further k-points of its own for the field's response, spin-polarised): 51 s on 16 vCPUs (Intel Xeon).", "phonopy, phonon spectrum and thermal properties from given force constants (10 atoms): 7 s on 4 vCPUs (AMD EPYC).", "phonopy, phonon density of states from given force constants (10 atoms): 3 s on 4 vCPUs (Intel Xeon).", "phonopy, phonon dispersion from given force constants (10 atoms): 2 s on 4 vCPUs (AMD EPYC).", "Together these used 11 vCPU-hours."]}}